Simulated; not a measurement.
{"formula": "Pb2As3O6Br", "space_group": "P2_1/m", "property": "Bader charges", "method": {"name": "r²SCAN, with Bader's analysis of the density", "program": "our DFT code", "known_error": "In our tests on over 100 crystals, our DFT code's and VASP's mean charges of an element differed by 0.01 e in the median, and by about 0.3 e at most, in perchlorates, where our DFT code's match a calculation with all the electrons."}, "notes": ["Sites are numbered by element in the order of the structure's list, and are given only where an element's atoms differ by 0.05 e or more.", "A Bader charge is not an oxidation state: in a salt it's usually smaller, and in an alloy it also counts how the atoms share the space.", "Our own script averages the atoms' charges, and gives any maximum of the density on a bond between two like atoms of a non-metal or metalloid to those atoms.", "The values leave out spin–orbit coupling.", "The remaining notes are on the crystal's structure and ground state.", "The gap in r²SCAN is typically 20 to 30% too narrow, by our tests.", "With spin–orbit coupling a gap in r²SCAN is usually too narrow, so it needn't be nearer the real one than the gap without."], "values": {"mean_charges_e": {"Pb": 1.42, "As": 1.76, "O": -1.24, "Br": -0.71}, "charges_of_unlike_sites_e": {"Pb1": 1.39, "Pb2": 1.45}, "mean_basin_volumes_Å3": {"Pb": 24.0, "As": 18.3, "O": 14.6, "Br": 38.2}}, "structure": {"cell": {"a": 8.344, "b": 5.378, "c": 10.776, "beta": 107.48}, "sites": [["Pb", "2e", 0.0315, 0.25, 0.221], ["Pb", "2e", 0.157, 0.25, 0.6076], ["As", "2e", 0.6002, 0.25, 0.1845], ["As", "2e", 0.6037, 0.25, 0.8352], ["As", "2e", 0.7346, 0.25, 0.5831], ["O", "2e", 0.7655, 0.25, 0.7597], ["O", "2e", 0.7998, 0.25, 0.2977], ["O", "4f", 0.1185, 0.509, 0.4087], ["O", "4f", 0.4809, 0.0032, 0.7368], ["Br", "2e", 0.1919, 0.25, 0.9236]], "relaxed_in": "r²SCAN", "starting_structure": "a calculated one from the Materials Project"}, "ground_state": {"method": "r²SCAN", "program": "our DFT code", "energy_above_hull_meV_per_atom": 0, "magnetic_order": "none"}, "run_times": {"this_property": ["Our DFT code, r²SCAN single point with Bader charges (24 atoms, 96 k-points): 17 s on 16 vCPUs (AMD EPYC)."]}}